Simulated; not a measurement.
{"formula": "Ag2GeO3", "space_group": "P2_12_12_1", "property": "elastic stiffness", "method": {"name": "r²SCAN, from the stresses under strains of about 1% with the atoms relaxed, at 0 K", "program": "dft", "known_error": "In our tests of r²SCAN on semiconductors and insulators without moments, the bulk modulus was typically 6% from the measured one (167 crystals), and the shear modulus 4%, mostly too high (57)."}, "notes": ["The constants are the independent ones, in Voigt's notation, with x along a and y in the plane of a and b.", "The first three moduli are a polycrystal's, as Hill's means of Reuss's and Voigt's bounds, and they give the sound speeds and the Debye temperature. The hydrostatic bulk modulus is a single crystal's, in the limit of zero pressure. The minimum conductivity is Cahill's estimate of what vibrations alone would carry in the same solid fully disordered, at high temperature, and isn't the crystal's.", "An elastically stable crystal can still have unstable vibrations.", "The remaining notes are on the crystal's structure and ground state.", "r²SCAN puts Cu's and Ag's filled d levels too high, so such a compound's gap is typically 0.8 to 1.5 eV too narrow, and can close."], "structure": {"cell": {"a": 4.655, "b": 6.989, "c": 10.562}, "sites": [["Ag", "4a", 0.0176, 0.1038, 0.2732], ["Ag", "4a", 0.0906, 0.129, 0.6245], ["Ge", "4a", 0.0195, 0.6319, 0.5646], ["O", "4a", 0.1507, 0.9154, 0.9592], ["O", "4a", 0.1947, 0.6435, 0.7108], ["O", "4a", 0.2277, 0.3279, 0.9404]], "relaxed_in": "r²SCAN", "starting_structure": "a calculated one from the Materials Project"}, "values": {"bulk_modulus_GPa": 89.2, "shear_modulus_GPa": 17.4, "young_modulus_GPa": 49.0, "poisson_ratio": 0.41, "elastically_stable": true, "elastic_constants_GPa": {"C11": 120, "C12": 80.3, "C13": 91.1, "C22": 90.9, "C23": 77.7, "C33": 114, "C44": 21.6, "C55": 20.1, "C66": 23.7}, "density_g_per_cm3": 6.5, "hydrostatic_bulk_modulus_GPa": 86.9, "bulk_modulus_bounds_GPa": [86.9, 91.5], "shear_modulus_bounds_GPa": [16.6, 18.1], "universal_anisotropy_index": 0.51, "bulk_over_shear_modulus": 5.13, "young_moduli_along_x_y_z_GPa": [38.3, 30.9, 37.6], "linear_compressibilities_along_x_y_z_per_TPa": [1.27, 7.8, 2.44], "longitudinal_sound_speed_km_per_s": 4.16, "transverse_sound_speed_km_per_s": 1.63, "mean_sound_speed_km_per_s": 1.85, "debye_temperature_K": 227, "minimum_lattice_thermal_conductivity_W_per_m_K": 0.7}, "ground_state": {"method": "r²SCAN", "program": "dft", "energy_above_hull_meV_per_atom": 15, "magnetic_order": "none"}, "run_times": {"this_property": ["r²SCAN relaxation in a fixed cell for the elastic constants, 7 runs (24 atoms, 702 k-points): from 1.8 min (3 steps) to 8.5 min (6 steps) on 16 vCPUs (AMD EPYC), summing to 40 min.", "r²SCAN single point for the elastic constants (24 atoms, 702 k-points): 95 s on 16 vCPUs (Intel Xeon).", "Together these used 11 vCPU-hours."]}}